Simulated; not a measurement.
{"formula": "Sn3(BF4)F5", "space_group": "P2_1/c", "property": "large polarons", "method": {"name": "r²SCAN+rVV10, by Fröhlich's model and Feynman's solution of it, from the band masses, the Born charges and the vibrations at Γ, with the response to a field in r²SCAN", "program": "dft", "known_error": "In our tests on six simple semiconductors and halides, the electrons' coupling lay within 20% of the value that follows from measurements in five (listed by Devreese, arXiv:cond-mat/0004497) and was half of it in CuCl (whose measured phonon we took from memory), and holes, edges of d or f bands and compounds of Pb, Bi or Po weren't tested."}, "notes": ["Spin–orbit coupling is left out. Where an edge is made of the levels of Sn, other than s levels, it can change that carrier's mass severalfold, and the other values change with the mass.", "Masses are in electron masses, at the polar phonons' energy from each band edge, and α is the Fröhlich coupling. The model leaves out short-range forces, which can trap a carrier whatever its α.", "Here k is in the reciprocal vectors of the cell that is given.", "The remaining notes are on the crystal's structure and ground state.", "The gap of a halide in r²SCAN+rVV10 is typically 25 to 35% too narrow, by our tests."], "caution": "Some of these results are doubtful; see the notes after them.", "structure": {"cell": {"a": 9.929, "b": 7.467, "c": 10.668, "beta": 98.03}, "sites": [["Sn", "4e", 0.0555, 0.1576, 0.1805], ["Sn", "4e", 0.2132, 0.6371, 0.0604], ["Sn", "4e", 0.3228, 0.1094, 0.9415], ["B", "4e", 0.4154, 0.5936, 0.8038], ["F", "4e", 0.0489, 0.6115, 0.9066], ["F", "4e", 0.0699, 0.7317, 0.1732], ["F", "4e", 0.18, 0.1249, 0.773], ["F", "4e", 0.1708, 0.5895, 0.4753], ["F", "4e", 0.1872, 0.2742, 0.0176], ["F", "4e", 0.3888, 0.0556, 0.3769], ["F", "4e", 0.3606, 0.5604, 0.6766], ["F", "4e", 0.3479, 0.7434, 0.8458], ["F", "4e", 0.4467, 0.1272, 0.6868]], "relaxed_in": "r²SCAN+rVV10", "starting_structure": "a measured one from the Crystallography Open Database"}, "values": {"electron_frohlich_coupling": null, "electron_polaron_binding_meV": null, "electron_polaron_mass_m_e": null, "hole_frohlich_coupling": 14.3, "hole_polaron_binding_meV": null, "hole_polaron_mass_m_e": null, "mean_longitudinal_polar_phonon_meV": 34}, "ground_state": {"method": "r²SCAN+rVV10", "program": "dft", "energy_above_hull_meV_per_atom": 0, "magnetic_order": "none"}, "notes_on_the_results": {"notes": ["ε∞ is 2.88 and ε₀ is too large to be sure of, and 1/ε∞ − 1/ε₀, as a mean over directions, is 0.285. The longitudinal polar modes that screen most lie between 12 and 124 meV. One mean stands for them only roughly.", "Electrons, at the zone-boundary point k = (0.5, 0, 0): the conductivity mass is 1.1, and α uses ⟨√m⟩² = 2.2. Summed over the polar modes, α is 9.17, and with a mean phonon of 34 meV the length √(ħ/2mω) is 7.2 Å. The polaron is bound by 402 meV, and its mass is 88. By direction and band, the masses run from about 1.3 to 5.8 or more, so one mass stands for them only roughly. The polaron's binding and mass are unsure, since so strongly coupled a carrier may well trap itself and hop, which a large polaron's model doesn't describe. The conductivity mass and the polaron's mass are unsure, since they depend on how the band is interpolated and averaged between the calculated directions. None of these numbers for the electrons counts as a value, since their band is so far from a parabola that the conductivity mass may be far too light, and since in r²SCAN+rVV10 another valley at a point near k = (0.16, 0.36, −0.17), or a flat stretch of the band, lies within 0.05 eV of their edge, and the model leaves that out.", "Holes, at a point near k = (0.5, 0.42, 0): the conductivity mass is 4.4, and α uses ⟨√m⟩² = 5.4, over 2 bands. Summed over the polar modes, α is 14.30, and with a mean phonon of 35 meV the length √(ħ/2mω) is 4.5 Å. The polaron is bound by 851 meV, and its mass is 4900. With the band's anisotropy, the coupling adds to the polaron's mass, to first order, as α = 19.98 would in a round band. The bands' mixing, which is left out, would make the polaron heavier. By direction and band, the masses run from about 1.5 to 42 or more, so one mass stands for them only roughly. The polaron's binding and mass count as no value, since so strongly coupled a carrier may well trap itself and hop, which a large polaron's model doesn't describe. At the zone-boundary point k = (0.5, 0, 0) the valence bands are within 0.05 eV of this edge, which a parabola with that conductivity mass wouldn't be, so the holes' values are rough.", "Each band within 0.12 eV of an edge is calculated out to 0.4 Å⁻¹ from it, and interpolated smoothly between the calculated directions. The conductivity mass is from the carriers' mean squared speed in those bands, by Boltzmann's weights. Their kT is set to two fifths of the phonons' energy, so that a parabolic band's current would be carried at that energy.", "For the coupling and the range of masses, a band is taken as a parabola in each direction, which understates α and the polaron's mass where it flattens further out. Where it doesn't reach the phonons' energy, the parabola is fitted where it comes nearest to that, and is rough. In the coupling, a split-off band counts by its Boltzmann factor at 300 K, or is left out if it's over 0.04 eV away and flat in some direction. A polaron's mass is the conductivity mass times the factor that Feynman's whole solution gives for the ellipsoid that best fits its band.", "The lowest vibration at Γ, at 7 cm⁻¹, is too near zero to tell whether the crystal would distort.", "The remaining notes are on the crystal's structure and ground state.", "The crystal's relaxation moved far from the starting structure.", "Its volume ends 7% smaller and its cell's a ends 8% shorter than in the measured structure from which it began. The calculation leaves out thermal and zero-point expansion."]}, "run_times": {"this_property": ["r²SCAN+rVV10 finite-difference Γ-point phonons with their ground state (52 atoms, 18 k-points): 17 min on 16 vCPUs (AMD EPYC).", "r²SCAN DFPT permittivity and Born charges with their ground state (52 atoms, 18 k-points, further k-points of its own for the field's response): 54 s on 16 vCPUs (AMD EPYC).", "r²SCAN+rVV10 single point with band energies, 5 runs (52 atoms, 18 k-points): from 14 s (bands at 1 k-point) to 1.8 min (bands at 197 k-points) on 16 vCPUs (AMD EPYC), summing to 4.4 min.", "Together these used 5.8 vCPU-hours."]}}